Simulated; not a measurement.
{"formula": "Hf3TiFe8", "space_group": "R3m", "property": "magnetic moments under pressure", "method": {"name": "r²SCAN, from cells of slightly less and more volume with the shape and atoms relaxed, at 0 K", "program": "dft", "known_error": "In our tests of r²SCAN on three strongly magnetic metals, the net moment's fall with pressure was within 12% of the measured one in two of them, but three times too small in YFe₂, and in 29 crystals whose d ln m/d ln V was 1 or more, another meta-GGA found no magnetic order in half, and typically differed by a factor of two in the rest."}, "notes": ["The values leave out spin–orbit coupling.", "The remaining notes are on the crystal's structure and ground state.", "r²SCAN puts the magnetic metals Cr, Fe and Co too low in energy beside many of their compounds, so one that has been made can seem unstable, most of all where that element is among its competing phases.", "r²SCAN can give a metal moments that are too large, or that the real one lacks, and can choose the wrong order."], "structure": {"cell": {"a": 4.938, "c": 24.188}, "sites": [["Hf", "3a", 0, 0, 0], ["Hf", "3a", 0, 0, 0.1262], ["Hf", "3a", 0, 0, 0.5032], ["Ti", "3a", 0, 0, 0.6269], ["Fe", "3a", 0, 0, 0.3139], ["Fe", "3a", 0, 0, 0.814], ["Fe", "9b", 0.1668, 0.8332, 0.3968], ["Fe", "9b", 0.1668, 0.8332, 0.8978]], "relaxed_in": "r²SCAN", "starting_structure": "a calculated one from the Alexandria database"}, "values": {"log_moment_slope_with_log_volume": 1.13, "hydrostatic_bulk_modulus_GPa": 149}, "ground_state": {"method": "r²SCAN", "program": "dft", "energy_above_hull_meV_per_atom": 1, "magnetic_order": "ferrimagnetic"}, "notes_on_the_results": {"notes": ["With 2% less and more volume (steps of 0.02 in ln V), and the shape and atoms relaxed, in the same magnetic order, the pressure changes by +3.10 and −2.87 GPa, which is a bulk modulus of 149 GPa. Each 1% of volume changes a by 0.33% and c by 0.33%.", "The integral of the spin density's size, which is 2.11 μB per atom, changes by −2.30% when squeezed and by +2.22% when stretched, so d ln m/d ln V is 1.13. The net moment changes by −0.239 and +0.220 μB per formula unit."]}, "run_times": {"this_property": ["r²SCAN relaxation in a fixed cell, 5 runs (12 atoms, 500 k-points, spin-polarised): from 26 s (1 step) to 68 s (3 steps) on 16 vCPUs, summing to 3.4 min."]}}